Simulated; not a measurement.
{"formula": "SnSe", "space_group": "Pnma", "property": "the elastic constants, and the bulk, shear and Young's moduli", "method": {"name": "small strains, starting from the crystal as relaxed in PBEsol", "program": "our DFT code", "run_in": "PBEsol", "as_run": ["Our DFT code strained the relaxed crystal, in PBEsol."], "in_general": "The cell is strained slightly along each independent direction, its atoms are relaxed, and the elastic constants are read from the stresses, in the ground state's own method and magnetic order. The moduli are Hill's means for a dense polycrystal at 0 K. They say how a perfect crystal gives at first, and nothing of when it yields or breaks. Our DFT code, VASP or ABINIT gives the forces and stresses, and our own scripts fit the constants to them. Outside our DFT code they also relax the atoms, and they correct VASP's stress for its cutoff."}, "notes": ["Our DFT code strained the relaxed crystal, in PBEsol."], "structure": {"cell": {"a": 11.434, "b": 4.153, "c": 4.361}, "sites": [["Sn", "4c", 0.1181, 0.25, 0.0946], ["Se", "4c", 0.3574, 0.25, 0.0233]], "relaxed_in": "PBEsol", "starting_structure": "a calculated one from the Materials Project"}, "values": {"bulk_modulus_in_GPa": 37, "shear_modulus_in_GPa": 22, "Young's_modulus_in_GPa": 56}, "notes_on_the_results": {"notes": ["Elastic constants in GPa (atoms relaxed under strains of about 1%, x along a and y in the plane of a and b): C₁₁ = 72.4, C₁₂ = 14.8, C₁₃ = 18.4, C₂₂ = 80.7, C₂₃ = 36.9, C₃₃ = 45.8, C₄₄ = 43.9, C₅₅ = 20.8, C₆₆ = 17.7.", "A polycrystal, by Hill's mean: bulk modulus 36.7 GPa, shear modulus 22.4 GPa, Young's modulus 55.9 GPa, Poisson's ratio 0.25."]}, "run_times": {"this_calculation": ["Our DFT code, PBEsol relaxation in a fixed cell for the elastic constants, 6 runs (8 atoms, 240 k-points): from 18 s (4 steps) to 2.4 min (6 steps) on 16 vCPUs (Intel Xeon), summing to 6.4 min.", "Our DFT code, PBEsol relaxation in a fixed cell for the elastic constants (8 atoms, 240 k-points, 2 steps): 21 s on 4 vCPUs (Intel Xeon).", "Our DFT code, PBEsol single point for the elastic constants (8 atoms, 240 k-points): 9 s on 4 vCPUs (Intel Xeon).", "Together these used 1.7 vCPU-hours."]}}